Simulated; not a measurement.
{"formula": "InAs", "crystal": "InAs", "space_group": "F-43m", "property": "how much a point defect lowers the lattice thermal conductivity", "of": {"defect": "Zn on In's site", "site": "4a (0, 0, 0)", "charge": -1, "unpaired_electrons": 0, "guest's_distance_from_that_site_in_r²SCAN_Å": 0.0, "masses_amu": {"Zn": 65.4, "In": 114.8}, "1e20_per_cm3_as_percent_of_the_atoms": 0.29}, "series": ["Defects on In's site in InAs, at a charge of −1, as scatterers of heat", "Zn on In's site in InAs, at each charge, as a scatterer of heat", "Zn on In's site in different crystals, at a charge of −1, as a scatterer of heat"], "method": {"programs": "VASP 6.6.1 for the forces, phono3py 4.13 for three-phonon scattering and the Boltzmann equation, FourPhonon 1.3 for four-phonon scattering, and our own scripts for the sum over the three lowest branches, isotope scattering (by Tamura's formula), relaxations, force constants and T-matrix", "steps": ["The defect's spin and starting structure were taken from a separate search of ours in VASP, among several structures. By that search's energies in r²SCAN+rVV10, set against HSE06's band edges, this is its stable charge for Fermi levels from 0.02 to 0.43 eV above the valence-band top, in a gap of 0.43 eV.", "It was relaxed in r²SCAN in supercells of 64 and 216 sites, and from r²SCAN's structure in HSE06 and in PBEsol in 64, each at that method's own lattice constants, in a uniform background charge. Since one k-point can distort a defect in the small supercell, r²SCAN relaxed it there with 4 symmetric ones, and the force that one alone then leaves was taken out of the other two methods' relaxations. Its distances and stretching constants are given for the large supercell in r²SCAN, and for the small one in the other two.", "In each of those, force constants were calculated for the guest and its first neighbours, and for any far-moved or spin-bearing atoms and their neighbours, by moves of ±0.02 Å, with symmetry used for equivalent atoms. In r²SCAN's small supercell that was done for the nearest 17 atoms, out to about the second neighbours, and every method takes the outer ones' part from there. HSE06 and PBEsol take the change from the small supercell to the large one from r²SCAN. Further out, to about 12 Å, the change in the force constants comes from the defect's strain and the pure crystal's third-order constants.", "Each phonon's rate of scattering is the T-matrix's, which holds to all orders for one defect in an endless crystal (after Mingo and others, 2010). It's averaged over the defect's orientations, multiplied by the concentration, and added to the phonon's other rates. A rate that is given for a frequency is a weighted mean over the phonons within about 12% of it, each scaled to it as the fourth power (or within about 20% and as the square, for the pure crystal's). So near a sharp resonance it can be far from the rate at that very frequency. Mass and bonds interfere, so their separate parts don't add up to the whole. A resonance here is a frequency at which one scattering channel's phase shift rises through an odd multiple of π/2, where that channel scatters as strongly as it can. It may be sharp or very broad, and is counted only if the shift goes on by at least 0.1π before it falls back. The shifts are found with the crystal's spectrum smoothed over about 0.2% of its highest frequency, so a resonance that needs a sharper feature of that spectrum, such as a flat band's edge, isn't counted. In 200 tests on coarser grids of frequencies and wavevectors, 96% gave the same result within 3%. In the others the lowest resonance moved by up to 60%, or was found on only one grid.", "The pure crystal was relaxed in each method, at 0 K and with no thermal expansion. HSE06's was relaxed in r²SCAN with the hybrid's change in the forces and stress added, as found in a supercell of 64 atoms.", "Its harmonic force constants come from moving each atom by ±0.02 Å, in r²SCAN in a supercell of 216 atoms. HSE06's and PBEsol's are those, plus the method's own difference from r²SCAN in 64 atoms. Each supercell has one k-point, away from Γ, and a cutoff of 420 eV. The host's In has its d shell in the PAW core. The dipoles' long-range part has VASP's Born charges in PBEsol, and the electronic permittivity in HSE06 from our DFT code. It's multiplied by 1.01 in HSE06 and 0.86 in PBEsol, as fitted to their distant force constants.", "Its third- and fourth-order constants were fitted to the forces in small, randomly shaken supercells, in r²SCAN and in PBEsol. HSE06 has no fit of its own. It takes r²SCAN's, with the third order multiplied by 1.03, the ratio of the two methods' cubic forces in one shaken supercell.", "The conductivity is the lattice's alone, with three-phonon, four-phonon and natural isotope scattering, and is a mean over directions unless one is named. Relaxation times were summed over a mesh of 29,791 wavevectors, except in the three lowest branches, which our own script summed over 6,000 distinct ones that crowd towards Γ. There the three- and four-phonon rates are interpolated, with the three-phonon ones near Γ calculated on meshes two and four times as fine. For longer waves than were calculated, both are taken to fall as the square of the frequency. What the full solution of the Boltzmann equation adds to the relaxation times' result was taken from a mesh of 9,261 wavevectors, and the tunnelling between branches was added."], "known_error": "This method missed our pass mark against measurements at 300 K. For 11 impurities that give few free carriers, r²SCAN's added thermal resistivity is typically off by a factor of 1.6, either way, where the mark was 1.5. The worst three are off by 2.5 to 3, and the conductivity itself typically by 22%. Of 21 pairs of their samples that differ clearly, 15 are in the right order. A twelfth impurity gave no result. It's much worse for dopants that give free carriers. For five in Si, 3C-SiC and GaN, the measured added resistivity is typically four times r²SCAN's, and can be far more, probably because the carriers' own scattering is left out. So these values aren't those of a crystal with that many free carriers. The change in the force constants is cut off beyond the nearest atoms, in every method alike. Against r²SCAN's own forces for a frozen sound wave, on ten dopants, that put the bonds' part of the scattering off by about 10% in the middle of the acoustic band, and by a typical factor of 1.5 (2.7 at worst) at the lowest frequencies tested, either way. Against published calculations of 12 defects, r²SCAN's added resistivity is within 40% for nine. For three shallow dopants it's about two to four times smaller than theirs, which we haven't explained."}, "results": {"r²SCAN": {"mean_conductivity_at_300_K_without_free_carriers_W_per_m_K": {"pure": 25.3, "1e17 per cm³": 25.3, "1e18 per cm³": 25.3, "1e19 per cm³": 24.8, "1e20 per cm³": 21.6, "1e21 per cm³": 13.2}, "defects_per_cm3_that_lower_it_by": {"a tenth": 5.9e+19, "half": "over 1e21"}, "with_1e20_defects_per_cm3": {"fall_at_300_K_percent": 15, "added_thermal_resistivity_at_300_K_m_K_per_kW": 6.9, "conductivity_at_300_K_with_part_of_the_scattering_W_per_m_K": {"the change of mass alone": 22.8, "the change of the bonds alone": 23.7}, "other_conductivities_W_per_m_K": {"at 200 K": {"pure": 42.9, "with_defects": 33.4}, "at 400 K": {"pure": 17.5, "with_defects": 15.6}, "at 600 K": {"pure": 10.3, "with_defects": 9.66}, "with boundaries that limit free paths to 20 nm, at 300 K": {"pure": 3.37, "with_defects": 3.11}, "with boundaries that limit free paths to 100 nm, at 300 K": {"pure": 7.73, "with_defects": 6.76}, "with boundaries that limit free paths to 1000 nm, at 300 K": {"pure": 16.4, "with_defects": 13.7}}, "below_which_half_of_the_heat_is_carried_by_relaxation_times_at_300_K": {"frequency_THz": {"pure": 1.1}, "free_path_nm": {"pure": 420}}, "mean_scattering_rates_of_phonons_at_300_K_per_ns": {"0.5 THz": {"by_the_defects": 0.021, "by_their_mass_alone": 0.012, "by_their_bonds_alone": 0.009, "in_the_pure_crystal": 2.8}, "1 THz": {"by_the_defects": 0.63, "by_their_mass_alone": 0.28, "by_their_bonds_alone": 0.3, "in_the_pure_crystal": 5.0}, "1.5 THz": {"by_the_defects": 11, "by_their_mass_alone": 4.2, "by_their_bonds_alone": 5.0, "in_the_pure_crystal": 29}, "2 THz": {"by_the_defects": 22, "by_their_mass_alone": 14, "by_their_bonds_alone": 5.3, "in_the_pure_crystal": 100}}}, "lowest_resonance": "none up to 2.8 THz, below which over 90% of the pure crystal's heat is carried", "the_guest's_neighbours": [{"to": "4 As", "distance_Å": 2.49, "stretching_constant_eV_per_Å2": 3.6}], "In's_neighbours_in_the_pure_crystal": [{"to": "4 As", "distance_Å": 2.65, "stretching_constant_eV_per_Å2": 5.2}], "principal_stiffnesses_against_moving_that_atom_alone_eV_per_Å2": {"Zn": [5.4, 5.4, 5.4], "In in the pure crystal": [8.2, 8.2, 8.2]}}, "HSE06": {"mean_conductivity_at_300_K_without_free_carriers_W_per_m_K": {"pure": 28.4, "1e17 per cm³": 28.4, "1e18 per cm³": 28.4, "1e19 per cm³": 27.9, "1e20 per cm³": 24.6, "1e21 per cm³": 15.1}, "defects_per_cm3_that_lower_it_by": {"a tenth": 6.8e+19, "half": "over 1e21"}, "with_1e20_defects_per_cm3": {"fall_at_300_K_percent": 13, "added_thermal_resistivity_at_300_K_m_K_per_kW": 5.5, "conductivity_at_300_K_with_part_of_the_scattering_W_per_m_K": {"the change of mass alone": 25.7, "the change of the bonds alone": 26.8}, "other_conductivities_W_per_m_K": {"at 200 K": {"pure": 47.7, "with_defects": 38.2}, "at 400 K": {"pure": 19.9, "with_defects": 17.9}, "at 600 K": {"pure": 11.9, "with_defects": 11.1}, "with boundaries that limit free paths to 20 nm, at 300 K": {"pure": 3.5, "with_defects": 3.26}, "with boundaries that limit free paths to 100 nm, at 300 K": {"pure": 8.21, "with_defects": 7.31}, "with boundaries that limit free paths to 1000 nm, at 300 K": {"pure": 18.0, "with_defects": 15.4}}, "below_which_half_of_the_heat_is_carried_by_relaxation_times_at_300_K": {"frequency_THz": {"pure": 1.1}, "free_path_nm": {"pure": 470}}, "mean_scattering_rates_of_phonons_at_300_K_per_ns": {"0.5 THz": {"by_the_defects": 0.017, "by_their_mass_alone": 0.01, "by_their_bonds_alone": 0.007, "in_the_pure_crystal": 2.5}, "1 THz": {"by_the_defects": 0.43, "by_their_mass_alone": 0.23, "by_their_bonds_alone": 0.2, "in_the_pure_crystal": 4.1}, "1.5 THz": {"by_the_defects": 6.1, "by_their_mass_alone": 2.9, "by_their_bonds_alone": 2.0, "in_the_pure_crystal": 23}, "2 THz": {"by_the_defects": 23, "by_their_mass_alone": 16, "by_their_bonds_alone": 6.8, "in_the_pure_crystal": 88}}}, "lowest_resonance": "none up to 2.9 THz, below which over 90% of the pure crystal's heat is carried", "the_guest's_neighbours": [{"to": "4 As", "distance_Å": 2.51, "stretching_constant_eV_per_Å2": 3.6}], "In's_neighbours_in_the_pure_crystal": [{"to": "4 As", "distance_Å": 2.65, "stretching_constant_eV_per_Å2": 5.3}], "principal_stiffnesses_against_moving_that_atom_alone_eV_per_Å2": {"Zn": [5.5, 5.5, 5.5], "In in the pure crystal": [8.4, 8.4, 8.4]}}, "PBEsol": {"mean_conductivity_at_300_K_without_free_carriers_W_per_m_K": {"pure": 21.6, "1e17 per cm³": 21.6, "1e18 per cm³": 21.5, "1e19 per cm³": 21.1, "1e20 per cm³": 18.2, "1e21 per cm³": 11.3}, "defects_per_cm3_that_lower_it_by": {"a tenth": 5.6e+19, "half": "over 1e21"}, "with_1e20_defects_per_cm3": {"fall_at_300_K_percent": 15, "added_thermal_resistivity_at_300_K_m_K_per_kW": 8.4, "conductivity_at_300_K_with_part_of_the_scattering_W_per_m_K": {"the change of mass alone": 19.4, "the change of the bonds alone": 20.1}, "other_conductivities_W_per_m_K": {"at 200 K": {"pure": 37.1, "with_defects": 28.6}, "at 400 K": {"pure": 14.6, "with_defects": 13.0}, "at 600 K": {"pure": 8.51, "with_defects": 7.94}, "with boundaries that limit free paths to 20 nm, at 300 K": {"pure": 3.21, "with_defects": 2.94}, "with boundaries that limit free paths to 100 nm, at 300 K": {"pure": 7.06, "with_defects": 6.1}, "with boundaries that limit free paths to 1000 nm, at 300 K": {"pure": 14.2, "with_defects": 11.8}}, "below_which_half_of_the_heat_is_carried_by_relaxation_times_at_300_K": {"frequency_THz": {"pure": 1.0}, "free_path_nm": {"pure": 360}}, "mean_scattering_rates_of_phonons_at_300_K_per_ns": {"0.5 THz": {"by_the_defects": 0.027, "by_their_mass_alone": 0.014, "by_their_bonds_alone": 0.013, "in_the_pure_crystal": 3.2}, "1 THz": {"by_the_defects": 0.96, "by_their_mass_alone": 0.39, "by_their_bonds_alone": 0.49, "in_the_pure_crystal": 7.5}, "1.5 THz": {"by_the_defects": 23, "by_their_mass_alone": 7.8, "by_their_bonds_alone": 12, "in_the_pure_crystal": 40}, "2 THz": {"by_the_defects": 17, "by_their_mass_alone": 15, "by_their_bonds_alone": 5.9, "in_the_pure_crystal": 110}}}, "lowest_resonance": "none up to 2.6 THz, below which over 90% of the pure crystal's heat is carried", "the_guest's_neighbours": [{"to": "4 As", "distance_Å": 2.48, "stretching_constant_eV_per_Å2": 3.8}], "In's_neighbours_in_the_pure_crystal": [{"to": "4 As", "distance_Å": 2.65, "stretching_constant_eV_per_Å2": 5.2}], "principal_stiffnesses_against_moving_that_atom_alone_eV_per_Å2": {"Zn": [5.6, 5.6, 5.7], "In in the pure crystal": [7.9, 7.9, 7.9]}}}, "agreement": "At 300 K, 1e20 of these defects per cm³ lower the mean conductivity by 15% in r²SCAN, 13% in HSE06 and 15% in PBEsol. So the methods roughly agree on the added resistivity, whose largest value is 1.54 times the smallest. Beside that of the In that it replaces, the guest's mean stiffness is 34% lower in r²SCAN, 34% lower in HSE06 and 29% lower in PBEsol. In r²SCAN and HSE06 the change of mass alone scatters more than that of the bonds; in PBEsol the changes of mass and of the bonds scatter about equally. None of them has a resonance in the range that was searched.", "structure": {"host": {"cell_in_Å": {"r²SCAN": {"a": 6.131}, "HSE06": {"a": 6.109}, "PBEsol": {"a": 6.123}}, "sites_in_r²SCAN": [["In", "4a", 0.0, 0.0, 0.0], ["As", "4c", 0.25, 0.25, 0.25]], "starting_structure": "a measured one from the Crystallography Open Database"}, "the_guest's_place_in_r²SCAN_as_fractions_of_the_cell": [0.0, 0.0, 0.0], "nearby_atoms_in_r²SCAN_in_Å_from_the_guest_with_x_along_a_and_y_in_the_plane_of_a_and_b": [["Zn", 0.0, 0.0, 0.0], ["As", 1.44, 1.44, 1.44], ["As", -1.44, -1.44, 1.44], ["As", -1.44, 1.44, -1.44], ["As", 1.44, -1.44, -1.44], ["In", 3.02, 3.02, 0.03], ["In", -3.02, -3.02, 0.03], ["In", -3.02, 0.03, -3.02], ["In", -0.03, 3.02, -3.02], ["In", 3.02, 0.03, 3.02], ["In", -0.03, -3.02, 3.02], ["In", 3.02, -3.02, -0.03], ["In", 0.03, -3.02, -3.02], ["In", 3.02, -0.03, -3.02], ["In", -3.02, 3.02, -0.03], ["In", -3.02, -0.03, 3.02], ["In", 0.03, 3.02, 3.02]]}, "notes": {"on all the methods": ["These values are for this defect alone, spread at random, with no clusters or precipitates. The higher concentrations may be far more than the crystal can dissolve.", "A charged defect comes with free carriers or with other defects that balance its charge, and their own scattering is left out, as is any heat that carriers conduct. For a shallow dopant, the free carriers can scatter more than the dopant does.", "The charge's pull on the ions is included only within the supercell. In 16 tests in r²SCAN, carrying it on to 11 Å by Coulomb's law typically raised the added resistivity by about 10% (from −4 to +21%), so it's probably a little low here, unless other charges screen that pull. The rates at the lowest frequencies typically rose by half, and at most nearly threefold, while some others fell. In 56 more tests it moved the lowest resonance by over 10% in about a tenth, and at most by a factor of two.", "In r²SCAN the defect has less symmetry in the small supercell than in the large one. So where HSE06 and PBEsol split neighbours or stiffnesses that are alike in r²SCAN, that's probably their small supercell's doing.", "Spin–orbit coupling is left out.", "In r²SCAN, the added resistivity at 1e20 per cm³ changes by 1.5% without the finest mesh of wavevectors, by relaxation times, and by 16% if the second neighbours' own force constants come from the strain alone. So the change in the bonds reaches far, and some of it probably lies beyond the atoms that were moved.", "The pure crystal's band gap closes, or nearly so, at Γ in r²SCAN and PBEsol. The supercells' k-points avoid Γ, and have a gap.", "The pure crystal's own force constants and scattering rates were calculated once beforehand, in 125 core-hours, which the runs below leave out.", "VASP prints its BRMIX warning once in a charged cell's first, rough run, since that starts from neutral atoms' density. That one is harmless."], "on r²SCAN": ["Left free, it lost some of the symmetry of r²SCAN's structure in the small supercell, but gained under 1 meV by that. The single k-point lacks that symmetry too and is the likely cause, so it was relaxed again with the symmetry held, and that is the structure used."]}, "run_times": ["r²SCAN relaxation in VASP, 4 runs (64 to 216 atoms): 544 to 2,940 s each on 32 vCPUs (AMD EPYC, Intel Xeon).", "r²SCAN relaxation in VASP (64 atoms): 207 s on 16 vCPUs (Intel Xeon).", "r²SCAN force constants in VASP (64 atoms): 1,290 s on 16 vCPUs (Intel Xeon).", "the change in the force constants, and the supercell's stability, 4 runs: 2 to 4 s each on 4 vCPUs (AMD EPYC, Intel Xeon).", "r²SCAN force constants in VASP, 2 runs (216 atoms): 1,244 to 2,030 s each on 32 vCPUs (AMD EPYC, Intel Xeon).", "the T-matrix, and the Boltzmann equation in phono3py, 3 runs: 282 to 296 s each on 16 vCPUs (Intel Xeon).", "the scattering's phase shifts, for any resonances, 3 runs: 80 to 101 s each on 16 vCPUs (AMD EPYC).", "HSE06 relaxation in VASP (64 atoms): 610 s on 16 vCPUs (AMD EPYC).", "HSE06 force constants in VASP (64 atoms): 1,504 s on 16 vCPUs (Intel Xeon).", "PBEsol relaxation in VASP, 2 runs (64 atoms): 340 to 371 s each on 16 vCPUs (AMD EPYC, Intel Xeon).", "PBEsol force constants in VASP (64 atoms): 238 s on 16 vCPUs (Intel Xeon)."]}